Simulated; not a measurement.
{"formula": "Rb2Cu2ThTe4", "space_group": "C2/m", "property": "refractive index and optical absorption", "method": {"name": "r²SCAN+rVV10 by independent particles, moved to HSE06's gap, without excitons, local fields, phonons or spin–orbit coupling", "program": "dft", "known_error": "In our tests on 54 crystals with direct gaps over 1.2 eV, it missed the refractive index measured below the gap by 3% on average, while Abbe numbers were about a quarter too high, and absorption near the edge was often only half the measured."}, "notes": ["If p, d or f levels of Te form a band edge, spin–orbit coupling mixes them, which can brighten a weak or forbidden transition, though not one that parity forbids, and can shrink the spread between polarisations.", "The onsets share the error of HSE06's gap. In our tests on 80 compounds of Cu or Ag, HSE06 missed the measured gap by 0.35 eV on average, and was usually too narrow.", "The remaining notes are on the crystal's structure and ground state.", "r²SCAN+rVV10 puts Cu's and Ag's filled d levels too high, so such a compound's gap is typically 0.6 to 1.1 eV too narrow, and can close."], "caution": "Some of these results are doubtful; see the notes after them.", "values": {"refractive_index_at_long_wavelengths": 2.69, "electronic_permittivity": 7.25, "refractive_index_at_589_nm": 3.14, "refractive_index_at_589_nm_by_polarisation": {"nearly perpendicular to the ab plane": 2.8, "along b": 3.23, "at 5° from a": 3.38}, "birefringence_at_long_wavelengths": 0.265, "birefringence_at_589_nm": 0.585, "abbe_number": null, "onset_of_direct_absorption_at_1_per_μm_eV": 1.61, "onset_above_band_gap_eV": 0.61, "onset_of_direct_absorption_at_10_per_μm_eV": 2.56, "direct_absorption_at_589_nm_per_μm": 1.9, "efficiency_of_an_ideal_solar_cell_0.5_μm_thick_by_direct_absorption_percent": 16.8}, "structure": {"cell": {"a": 16.077, "b": 4.415, "c": 8.565, "beta": 109.03}, "sites": [["Rb", "4i", 0.1383, 0, 0.5613], ["Cu", "4i", 0.3244, 0, 0.0113], ["Th", "2a", 0, 0, 0], ["Te", "4i", 0.2029, 0, 0.1708], ["Te", "4i", 0.4788, 0, 0.2436]], "relaxed_in": "r²SCAN+rVV10", "starting_structure": "a calculated one from the Alexandria database"}, "ground_state": {"method": "r²SCAN+rVV10", "program": "dft", "energy_above_hull_meV_per_atom": 2, "magnetic_order": "none"}, "notes_on_the_results": {"notes": ["Every transition is moved up by 0.38 eV, which makes the least direct gap 1.00 eV, as in HSE06. That is also its band gap.", "The transition across r²SCAN+rVV10's least direct gap, at Γ, is weak: its Kane energy 2|p|²/m is 0.03 eV, as a mean over polarisations. The first transition at that point whose mean Kane energy is 1 eV or more lies 1.43 eV higher.", "Direct absorption that is under 1 per μm, but can still matter in a thick piece, begins at the least direct gap of 1.00 eV.", "Some polarisation reaches 1 per μm at 1.51 eV, and at 1.95 eV all of them do, a spread of 0.44 eV. The first polarisation lies nearly perpendicular to the bc plane and the last along b, 90° apart.", "Up to 8 eV, the mean ε₂, smoothed by 0.1 eV, has peaks of 8.4 at 3.3 eV, 8.8 at 5.6 eV and 7.8 at 6.4 eV.", "Light of 589 nm lies above the direct gap, so the index there is the real part of a complex one, which we haven't tested and which can change fast with the wavelength. The mean index rises by 0.8124 from 656 to 486 nm, for an Abbe number of 2.6, which doesn't count, since the crystal absorbs at or near those wavelengths.", "Sunlight (AM1.5G) offers 48.0 mA/cm² above the band gap of 1.00 eV, of which a film 500 nm thick on a mirror, with no reflection at its front, absorbs 26.1. With only the radiative loss of a perfect absorber with that gap, a film's efficiency would be 16.8%.", "Spin–orbit coupling, which is left out, narrows the least direct gap by 0.11 eV, and may move the onsets by as much."]}, "run_times": {"this_property": ["HSE06 single point with band energies (9 atoms, 72 k-points, bands at 2 k-points): 32 s on 16 vCPUs (AMD EPYC).", "HSE06 single point (9 atoms, 72 k-points): 24 s on 16 vCPUs (AMD EPYC).", "r²SCAN+rVV10 single point with independent-particle optics (9 atoms, 108 k-points, 129 bands, k·p interpolation between the k-points): 93 s on 4 vCPUs (AMD EPYC).", "r²SCAN+rVV10 single point with independent-particle optics (9 atoms, 108 k-points, 1 k-point for the optics, 28 empty bands): 69 s on 4 vCPUs (Intel Xeon).", "Together these used 26 vCPU-minutes."]}}